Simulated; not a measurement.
{"formula": "Au2InGa", "space_group": "P2_1/m", "property": "surface energy and work function", "of": {"face": "(1 0 -1)", "terminations": ["Au, with In at 0.70 Å beneath it as cut", "Au, with 2 Ga at 0.60 Å beneath it as cut"]}, "method": {"name": "r²SCAN on a slab", "program": "dft", "known_error": "In our r²SCAN tests, work functions were 0.2 eV too low on average and up to 0.7 (37 faces of 16 crystals), and five elements' mean surface energies within 21% of measurement; compounds' are untested."}, "notes": ["The surface stress is rough: in our test on one face of a metal, it went from 0.8 to 1.9 N/m with the mesh and the thickness.", "The cut breaks 13.3 Au–In (2.86 to 3.06 Å), 10.0 Au–Ga (2.59 to 2.66 Å), 6.6 In–Ga (3.40 Å) and 3.3 Au–Au (3.19 Å) bonds per nm², for the two new faces together.", "The slab's two sides differ, so its energy and stress are their means, and any pair of numbers is in the order of the terminations.", "The slab is bare and stoichiometric. A learned potential (PET-OMat) chose its cut and starting positions, from which r²SCAN relaxed it, with its middle held. A reconstruction may have been missed, and no other thickness was tried.", "The values leave out spin–orbit coupling."], "caution": "Some of these results are doubtful; see the notes after them.", "values": {"mean_surface_energy_J_per_m2": 0.9, "work_function_eV": [4.24, 4.34], "mean_tensile_surface_stress_averaged_over_directions_N_per_m": -0.7, "outer_atoms_move_out_from_slab_middle_A": [{"Au": -1.03}, {"Au": -0.2}]}, "structure": {"cell": {"a": 5.767, "b": 3.894, "c": 7.407, "beta": 109.3}, "sites": [["Au", "2e", 0.186, 0.25, 0.0093], ["Au", "2e", 0.197, 0.25, 0.5809], ["In", "2e", 0.7199, 0.25, 0.6775], ["Ga", "2e", 0.6594, 0.25, 0.1669]], "relaxed_in": "r²SCAN", "starting_structure": "a calculated one from the Alexandria database", "slab": {"atoms": 24, "thickness_A": 15.6, "surface_cell": {"a": 3.89, "b": 7.74, "gamma": 90.0}}}, "ground_state": {"method": "r²SCAN", "program": "dft", "energy_above_hull_meV_per_atom": 18, "magnetic_order": "none"}, "notes_on_the_results": {"notes": ["Relaxing moves Au atoms by up to 1.2 Å, so the values are of a face that has rearranged, and may no longer end as it was cut.", "Another cut of this face gives 0.81 J/m²."]}, "run_times": {"this_property": ["The learned potential PET-OMat, first guess at the structure, which DFT may not use (8 atoms): 8 s on 4 vCPUs (Intel Xeon).", "The learned potential PET-OMat, screening and relaxations of candidate slabs, 4 runs (at most 112 atoms): from 37 s (1 face) to 5.0 min (15 faces) on 16 vCPUs, summing to 7.6 min.", "r²SCAN relaxation in a fixed cell, 6 runs (cell with vacuum): from 18 s (16 atoms, 70 k-points, 4 steps) to 2.1 min (32 atoms, 36 k-points, 6 steps) on 16 vCPUs, summing to 4.6 min.", "r²SCAN single point, 10 runs: from 11 s (8 atoms, 1,274 k-points) to 77 s (24 atoms, 112 k-points, cell with vacuum) on 16 vCPUs, summing to 5.5 min.", "Together these used 4.7 vCPU-hours.", "These runs were for 6 cuts of its faces together."]}}